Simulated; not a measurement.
{"formula": "CsPbF3", "space_group": "Pm-3m", "property": "infrared spectrum", "method": {"name": "r²SCAN, from the harmonic vibrations at Γ and the Born charges", "program": "dft", "known_error": "In our tests of r²SCAN on 200 measured infrared and Raman lines of 41 crystals, half of the frequencies were within 1.6% and nine in ten within 7%, soft ones worst, but no intensity was compared with a measurement."}, "notes": ["By symmetry, the optical modes are 3T1u, seen in infrared spectra alone; and T2u, seen in neither.", "The lines are at their harmonic, transverse frequencies, and a negative one is imaginary. Stability away from Γ wasn't calculated. Intensities are areas, averaged over directions and for a mole of the formula as it's written. A relative one has the largest as 100, and is null where symmetry forbids the line. Only the main shares of the kinetic energy are given.", "The values leave out spin–orbit coupling.", "The remaining notes are on the crystal's structure and ground state.", "A real form can lie above another if it is made at high pressure or temperature. DFT can also misrank two forms, as r²SCAN puts rutile above anatase, and hcp Co above bcc.", "Without spin–orbit coupling, the gap in r²SCAN of a halide of Tl or Pb is typically about 10% too narrow.", "With spin–orbit coupling a gap in r²SCAN is usually too narrow, so it needn't be nearer the real one than the gap without."], "caution": "Some of these results are doubtful; see the notes after them.", "values": {"infrared_active_lines": 3, "strongest_line_cm-1": null, "as_calculated_for_the_unstable_structure": {"strongest_line_cm-1": 160, "its_intensity_km_per_mol": 1752, "total_intensity_km_per_mol": 1863, "highest_polar_longitudinal_frequency_cm-1": 350, "lines": [{"frequency_cm-1": -67, "symmetry": "T1u", "relative_intensity": 0, "raman_active": false, "kinetic_energy": "F 94%"}, {"frequency_cm-1": 33, "symmetry": "T2u", "relative_intensity": null, "raman_active": false, "kinetic_energy": "F 100%"}, {"frequency_cm-1": 49, "symmetry": "T1u", "relative_intensity": 6, "raman_active": false, "kinetic_energy": "Cs 61%, Pb 29%"}, {"frequency_cm-1": 160, "symmetry": "T1u", "relative_intensity": 100, "raman_active": false, "kinetic_energy": "F 81%, Pb 18%"}]}}, "structure": {"cell": {"a": 4.832}, "sites": [["Cs", "1a", 0, 0, 0], ["Pb", "1b", 0.5, 0.5, 0.5], ["F", "3c", 0, 0.5, 0.5]], "relaxed_in": "r²SCAN", "starting_structure": "a measured one from the Crystallography Open Database"}, "ground_state": {"method": "r²SCAN", "program": "dft", "energy_above_hull_meV_per_atom": 13, "magnetic_order": "none"}, "notes_on_the_results": {"notes": ["No line or strength counts as a value, since the structure is unstable.", "The Born charges, as means over directions and each element's atoms, are 1.31 for Cs, 3.27 for Pb and −1.52 for F. A line's dipole needn't follow from the mean Born charges, since their principal values run from −3.14 to −0.72 for F.", "An imaginary frequency means that in r²SCAN the crystal would distort along that vibration. Moving the atoms along the vibration at 67i cm⁻¹ would lower the space group to P4mm, R3m or Amm2, or further, depending on how its components are combined.", "The remaining notes are on the crystal's structure and ground state.", "The crystal lies 13 meV per atom above another structure of this formula, one built by analogy with a form of CsSnF₃, in space group Pnma."]}, "run_times": {"this_property": ["r²SCAN DFPT Γ-point phonons, permittivity and Born charges with their ground state (5 atoms, 5×5×5 k-mesh, further k-points of its own for the field's response): 38 s on 4 vCPUs (Intel Xeon)."]}}